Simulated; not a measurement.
{"formula": "LaNi4Al", "space_group": "Cmmm", "property": "plasma frequency and Fermi velocity", "method": {"name": "r²SCAN", "program": "The DFT code and BoltzTraP2 26.3.1", "known_error": "In our tests on 28 metals, its plasma frequencies missed the measured ones by 13% in the median and were mostly too high, most of all in the magnets Fe and FeSn, at 1.7 and 2.6 times the measured."}, "notes": ["BoltzTraP2 interpolated the bands from 981 irreducible k-points. The sums over the Fermi surface are at 300 K, without spin–orbit coupling. The plasma frequency is Drude's, unscreened. All electrons are taken to have one mean free path λ, which isn't calculated. Correlations that make electrons heavier are left out."], "caution": "The crystal's structure or ground state is in some doubt; see the notes after the results.", "structure": {"cell": {"a": 5.155, "b": 8.471, "c": 4.024}, "sites": [["La", "2a", 0, 0, 0], ["Ni", "4f", 0.25, 0.25, 0.5], ["Ni", "4i", 0, 0.3307, 0], ["Al", "2c", 0.5, 0, 0.5]], "relaxed_in": "r²SCAN", "starting_structure": "a calculated one from the Materials Project"}, "values": {"plasma_frequency_eV": 3.25, "rms_fermi_velocity_1e5_m_per_s": 4.04, "resistivity_times_mean_free_path_1e-16_ohm_m2": 20.3, "lowest_plasma_frequency_eV": 2.87, "highest_plasma_frequency_eV": 3.67, "resistivity_times_mean_free_path_along_best_axis_1e-16_ohm_m2": 17.0, "resistivity_times_mean_free_path_along_worst_axis_1e-16_ohm_m2": 23.7}, "ground_state": {"method": "r²SCAN", "program": "dft", "energy_above_hull_meV_per_atom": 0, "magnetic_order": "none"}, "notes_on_the_results": {"notes": ["The plasma frequency is 3.67 eV along b, 3.17 along c and 2.87 along a, with a root mean square of 3.25. On their own k-mesh, these sums have 0.36 states per eV and atom at the Fermi level.", "The resistivity times λ is 17.0 × 10⁻¹⁶ Ω m² along b, 21.4 along c and 23.7 along a, with a harmonic mean of 20.3.", "The remaining notes are on the crystal's structure and ground state.", "Learned potentials relaxed some other structures of this formula and put them higher, and DFT didn't calculate them, so one may still be lower."]}, "run_times": {"this_property": ["r²SCAN single point with band energies, 3 runs (6 atoms, 512 k-points): from 18 s (bands at 150 k-points) to 27 s (bands at 320 k-points) on 4 vCPUs (AMD EPYC), summing to 71 s.", "r²SCAN single point with band energies, 2 runs (6 atoms, 512 k-points): 6 s (bands at 981 k-points) and 8 s (bands at 381 k-points) on 16 vCPUs (AMD EPYC).", "BoltzTraP2, band interpolation and Boltzmann transport, 3 runs (6 atoms, 6 bands): from 4 s (150 irreducible k-points) to 10 s (981 irreducible k-points) on 4 vCPUs (AMD EPYC), summing to 19 s.", "Together these used 9.7 vCPU-minutes."]}}